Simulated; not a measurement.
{"formula": "CsAg2YBr6", "space_group": "R3", "property": "orbital make-up of the electronic states", "method": {"name": "r²SCAN+rVV10, with Löwdin's projections of the states", "program": "our DFT code", "known_error": "In our tests on 61 crystals, our DFT code and VASP agreed within 0.05 eV on a centre and 1 point on a share nine times in ten, but another choice of orbitals often changes a share by 10 to 60% of itself, and typically moves a centre by 0.1 eV, or by 0.3 for an early metal's d and 0.7 for a metal's p."}, "notes": ["Our DFT code projects the states on free atoms' orbitals, made orthogonal by Löwdin's method, and our own script averages over energy, so counts and shares are approximate.", "A shell's centre is the mean energy of the middle 80% of its filled states, over all its element's atoms, and its marks are the means around their 10% and 90% points. Its count includes its share of the bonds, so a formally empty shell has one too.", "Energies are from the valence-band top, and states are counted down to −12 eV, or −17 for Cs 5p, Y 4d and Br 4p. A shell may have gaps between its marks, so its centre is a mean and needn't be a level. Weight in a distant band can pull a mark far out, and the centre too.", "The shares of the highest filled and the lowest empty state are means over any states that are degenerate with them. Those within 0.3 eV can differ, since a flatter band nearby can outweigh that state.", "The empty d shell of Cs isn't projected on, so the other atoms' shares take in part of that weight.", "The d shell of Y is wide enough to take in part of the neighbours' states, so its weight in the filled states can be too high.", "These states are calculated without spin–orbit coupling, which would split Br 4p and Cs 5p.", "The remaining notes are on the crystal's structure and ground state.", "r²SCAN+rVV10 puts Cu's and Ag's filled d levels too high, so such a compound's gap is typically 1 to 2 eV too narrow, and can close."], "caution": "Some of these results are doubtful; see the notes after them.", "values": {"filled_shells": {"Cs 5p": {"electrons_per_atom": 6.0, "centre_eV": -7.55, "lower_mark_eV": -7.6, "upper_mark_eV": -7.3}, "Ag 4d": {"electrons_per_atom": 9.9, "centre_eV": -2.38, "lower_mark_eV": -3.7, "upper_mark_eV": -1.0}, "Y 4d": {"electrons_per_atom": 1.6, "centre_eV": null, "lower_mark_eV": null, "upper_mark_eV": -1.6}, "Br 4p": {"electrons_per_atom": 5.5, "centre_eV": -2.5, "lower_mark_eV": -3.9, "upper_mark_eV": -1.0}}, "shares_within_0.3_eV_of_the_valence_band_top_percent": {"Br 4p": 61, "Ag 4d": 37, "Y 4d": 1, "the rest": 1}, "shares_within_0.3_eV_of_the_conduction_band_bottom_percent": {"Br 4p": 6, "Y 4d": 2, "the rest": 92}, "shares_of_the_highest_filled_state_percent": {"Br 4p": 64, "Ag 4d": 35, "Y 4d": 1, "the rest": 1}, "shares_of_the_lowest_empty_state_percent": {"Br 4p": 3, "Y 4d": 1, "the rest": 96}}, "structure": {"cell": {"a": 7.359, "c": 20.321}, "sites": [["Cs", "3a", 0, 0, 0], ["Ag", "3a", 0, 0, 0.2044], ["Ag", "3a", 0, 0, 0.7303], ["Y", "3a", 0, 0, 0.5431], ["Br", "9b", -0.0014, 0.6555, 0.138], ["Br", "9b", 0.128, 0.3355, 0.2988]], "relaxed_in": "r²SCAN+rVV10", "starting_structure": "a calculated one from the Alexandria database"}, "ground_state": {"method": "r²SCAN+rVV10", "program": "our DFT code", "energy_above_hull_meV_per_atom": 56, "magnetic_order": "none"}, "notes_on_the_results": {"notes": ["Part of Y 4d lies far down, among the s bands, which pull its lower mark down to −13.9 eV, and can pull its centre too, which comes out at −3.96 eV, so neither is given as a value.", "The highest energy at which Cs 5p holds most of the states is −7.47 eV, and the next band begins 2.90 eV above that.", "The rest of the states lies in shells that aren't named, such as most elements' outer s, or in no orbital, as between the atoms. At the conduction-band bottom it is so large that the named shells are a poor description. Most metals' empty p shells aren't projected on, so their neighbours' counts and shares take in part of that weight.", "The remaining notes are on the crystal's structure and ground state.", "The crystal's relaxation moved far from the starting structure."]}, "run_times": {"this_property": ["Our DFT code, r²SCAN+rVV10 single point with density of states (10 atoms, 4×4×4 k-mesh, 9×9×9 k-mesh for the density of states): 46 s on 16 vCPUs (Intel Xeon)."]}}